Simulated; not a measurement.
{"formula": "Y2RuIr3Ga4", "space_group": "P-4m2", "property": "orbital make-up of the electronic states", "method": {"name": "r²SCAN, with Löwdin's projections of the states", "program": "our DFT code", "known_error": "In our tests on 61 crystals, our DFT code and VASP agreed within 0.05 eV on a centre and 1 point on a share nine times in ten, but another choice of orbitals often changes a share by 10 to 60% of itself, and typically moves a centre by 0.1 eV, or by 0.3 for an early metal's d and 0.7 for a metal's p."}, "notes": ["Our DFT code projects the states on free atoms' orbitals, made orthogonal by Löwdin's method, and our own script averages over energy, so counts and shares are approximate.", "A shell's centre is the mean energy of the middle 80% of its filled states, over all its element's atoms, and its marks are the means around their 10% and 90% points. Its count includes its share of the bonds, so a formally empty shell has one too.", "Energies are from the Fermi level, and states are counted down to −12 eV, or −17 for Y 4d, Ga 4s and Ga 4p. A shell may have gaps between its marks, so its centre is a mean and needn't be a level. Weight in a distant band can pull a mark far out, and the centre too.", "Densities of states are of both spins, and are converged to about 5%, except beside narrow peaks and in dips. Those at the Fermi level are averaged over about 0.1 eV, so beside a steep edge they take in its tail.", "The rest of the states lies in shells that aren't named, such as most elements' outer s, or in no orbital, as between the atoms. Most metals' empty p shells aren't projected on, so their neighbours' counts and shares take in part of that weight.", "The d shell of Y is wide enough to take in part of the neighbours' states, so its weight in the filled states and at the Fermi level can be too high.", "These states are calculated without spin–orbit coupling, which would split Ir 5d."], "structure": {"cell": {"a": 4.298, "c": 9.763}, "sites": [["Y", "2g", 0, 0.5, 0.2272], ["Ru", "1a", 0, 0, 0], ["Ir", "1b", 0.5, 0.5, 0], ["Ir", "2g", 0, 0.5, 0.628], ["Ga", "1c", 0.5, 0.5, 0.5], ["Ga", "1d", 0, 0, 0.5], ["Ga", "2g", 0, 0.5, 0.8766]], "relaxed_in": "r²SCAN", "starting_structure": "a calculated one from the Alexandria database"}, "values": {"filled_shells": {"Y 4d": {"electrons_per_atom": 1.8, "centre_eV": -2.78, "lower_mark_eV": -6.8, "upper_mark_eV": -0.5}, "Ru 4d": {"electrons_per_atom": 7.5, "centre_eV": -1.83, "lower_mark_eV": -4.2, "upper_mark_eV": -0.6}, "Ir 5d": {"electrons_per_atom": 8.1, "centre_eV": -2.64, "lower_mark_eV": -4.6, "upper_mark_eV": -1.2}, "Ga 4s": {"electrons_per_atom": 1.1, "centre_eV": -7.15, "lower_mark_eV": -9.1, "upper_mark_eV": -3.0}, "Ga 4p": {"electrons_per_atom": 2.1, "centre_eV": -3.46, "lower_mark_eV": -6.5, "upper_mark_eV": -0.8}}, "states_at_the_fermi_level_per_eV_per_atom": 0.44, "mean_states_per_eV_per_atom_in_ranges_from_the_fermi_level": {"−1.5 to 0 eV": 0.71, "−0.3 to 0 eV": 0.45, "0 to 0.3 eV": 0.44, "0 to 1.5 eV": 0.48}, "shares_at_the_fermi_level_percent": {"Ga 4p": 28, "Ir 5d": 26, "Y 4d": 20, "Ru 4d": 13, "Ga 4s": 5, "the rest": 8}, "states_at_the_fermi_level_per_eV_per_atom_of_its_element": {"Y 4d": 0.44, "Ru 4d": 0.57, "Ir 5d": 0.39, "Ga 4s": 0.052, "Ga 4p": 0.31}}, "ground_state": {"method": "r²SCAN", "program": "our DFT code", "energy_above_hull_meV_per_atom": 44, "magnetic_order": "none"}, "notes_on_the_results": {"notes": ["Within 1.5 eV of the Fermi level the density of states, per eV and atom and averaged over about 0.1 eV, is highest (1.15) at −1.35 eV. Within 1.5 eV of the Fermi level it is lowest (0.33) at the upper end of that range."]}, "run_times": {"this_property": ["Our DFT code, r²SCAN single point with density of states (10 atoms, 256 k-points, 1,575-point k-mesh for the density of states): 26 s on 16 vCPUs (AMD EPYC)."]}}